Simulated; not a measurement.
{"formula": "HfSnS4", "space_group": "P2/m", "property": "electric field gradients and quadrupole couplings", "method": {"name": "r²SCAN+rVV10", "program": "dft", "known_error": "In our tests on 74 crystals, 83 quadrupole couplings of various elements lay typically 10% from the measured ones, and within 25% four times in five, though small ones can be far off."}, "notes": ["The gradients are for atoms at rest. Vzz is the tensor's principal value of largest size. A coupling is the size of eQVzz/h, for the isotope's tabulated quadrupole moment Q (Stone, IAEA, INDC(NDS)-0833, 2021). A site's number counts its element's sites in the structure's order.", "Spin–orbit coupling is left out, which can move the gradients at and beside Hf and Sn. In our tests it moved some heavy elements' by next to nothing, and Bi's in Bi₂Se₃ by over half."], "caution": "The crystal's structure or ground state is in some doubt; see the notes after the results.", "structure": {"cell": {"a": 6.377, "b": 3.636, "c": 5.933, "beta": 91.24}, "sites": [["Hf", "1a", 0, 0, 0], ["Sn", "1e", 0.5, 0.5, 0], ["S", "2m", 0.3311, 0, 0.7555], ["S", "2n", 0.1645, 0.5, 0.2454]], "relaxed_in": "r²SCAN+rVV10", "starting_structure": "a calculated one from the Alexandria database"}, "values": {"sites": {"Hf": {"Vzz_1e21_V_per_m2": 8.09, "asymmetry": 0.29, "isotope": "177Hf", "quadrupole_coupling_size_MHz": 659, "highest_NQR_line_MHz": 140}, "Sn": {"Vzz_1e21_V_per_m2": 5.71, "asymmetry": 0.11}, "S1": {"Vzz_1e21_V_per_m2": -8.76, "asymmetry": 0.57, "Vzz_axis": "towards a neighbouring Hf", "isotope": "33S", "quadrupole_coupling_size_MHz": 14.7, "highest_NQR_line_MHz": 7.74}, "S2": {"Vzz_1e21_V_per_m2": 6.63, "asymmetry": 0.15, "Vzz_axis": "towards a neighbouring Sn", "isotope": "33S", "quadrupole_coupling_size_MHz": 11.1, "highest_NQR_line_MHz": 5.58}}}, "ground_state": {"method": "r²SCAN+rVV10", "program": "dft", "energy_above_hull_meV_per_atom": 60, "magnetic_order": "none"}, "notes_on_the_results": {"notes": ["By Löwdin's projections, S1's p orbital along the axis of Vzz holds 1.68 electrons, and the two across it 1.45 each on average; S2's p orbital along the axis of Vzz holds 1.44 electrons, and the two across it 1.60 each on average. These counts move charge from anions to cations, so they compare only between sites with like neighbours, and to about 0.03 electron. In our tests such counts followed large changes of a gradient, but not always those of about 10%.", "The remaining notes are on the crystal's structure and ground state.", "In r²SCAN+rVV10, a gap as narrow as this crystal's is often half the real one, or less."]}, "run_times": {"this_property": ["r²SCAN+rVV10 single point with electric field gradients (6 atoms, 280 k-points): 16 s on 4 vCPUs (AMD EPYC).", "r²SCAN+rVV10 single point (6 atoms, 280 k-points): 17 s on 4 vCPUs (AMD EPYC).", "Together these used 2.2 vCPU-minutes."]}}